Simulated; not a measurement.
{"pair": "Zr–Tl", "atomic_numbers": [40, 81], "series": ["Short-range repulsion between Zr and another atom", "Short-range repulsion between Tl and another atom"], "about": "The energy of two neutral atoms as they're pushed together, over that of the separate atoms in the same method. It sets how an ion scatters and slows in plasma etching, sputtering and implantation. Each value is that of the lowest electronic state found with the nuclei at rest. A real collision can be too fast to stay in that state, and can eject electrons, and in a solid the neighbours change the last few eV.", "method": "All-electron calculations in PySCF, spin-unrestricted, with scalar relativity (spin-free X2C), Gaussian nuclei, density fitting and no spin–orbit coupling. The basis is Dyall's uncontracted all-electron triple-zeta one, to which we added even-tempered diffuse functions, and d and f functions in its gaps. It has no counterpoise correction. Of the functionals, r²SCAN is the main one, and only ωB97M-V has a term for dispersion.", "search": "At each distance r²SCAN searched the spins and the numbers of filled σ, π, δ and φ orbitals, in the like double-zeta basis, with real orbitals and the symmetry C2v. It moved one electron at a time, tried the neighbouring distances' configurations and orbitals, and tried opposite spins on the two atoms. The other methods ranked up to twelve of its configurations within 2 eV of its lowest, in that basis. Its own lowest few and each of theirs were then run in the triple-zeta basis, where each method gives its lowest. They all start from r²SCAN's orbitals, so they can miss a state that it puts higher or lacks, as where Hartree–Fock would part the two spins further, or slide into another of the same symmetry. No solution's stability was tested, so one may be a saddle point, and too high. For each free atom, up to eight within 2 eV were run in every method. A d-block atom was also run from every high-spin filling of its s and d orbitals, and of their hybrids. Under about 100 eV, Hartree–Fock then made a like search of its own for the pair, and gives the lower of its two results. MP2 and CCSD(T) weren't run on that search's states.", "correlated_methods": "CCSD(T) is unrestricted MP2 in the triple-zeta basis, plus the difference between CCSD(T) and MP2 in the double-zeta one, without its highest empty orbitals. For the pair it's the lowest over the configurations that are lowest in r²SCAN, ωB97M-V or MP2. A run with an amplitude over 0.6 has broken down, and isn't counted, for the pair or for an atom. CCSD(T) also needs the same Hartree–Fock determinant in both bases. So under 100 eV it isn't given where a jump in the difference between their MP2 correlation energies suggests otherwise, as at about 0.2% of points. MP2 and CCSD(T) correlate the outer 23 of the 121 electrons, and are given only at distances where a gap still lies between those and the rest. In MP2 tests of four heavy pairs that freeze shallow shells, that raised the repulsion by up to 4% at 20 to 110 eV, and by up to 16% at a few eV.", "formulas": "ZBL, Kr–C and Molière aren't calculations of this pair. They're the general screened Coulomb formulas that simulators of sputtering and implantation use, with the last two on Firsov's screening length, as in SDTrimSP's manual (Mutzke et al., report IPP 2019-02).", "numerical_checks": "A sample of 89 pairs was searched again, about twice as widely. Atoms with open d shells are the hardest to search, and there is one such atom in 39 of those pairs, and two in 14. Of the sample's 1845 distances, the second search was over 0.05 eV lower at 5 (at worst by 0.08 eV, for Mg–La at 2.2 Å, or 4% of its energy of 2.11 eV), and the first at 4 (at worst by 0.12 eV, for Br–Zr at 2 Å, or 7.1% of its energy of -1.67 eV). At 24 test geometries of 12 pairs, a much finer grid, exact integrals on the same density, and dropping fewer nearly dependent functions each moved r²SCAN's repulsion by at most 0.004 eV, and at most 0.7%.", "lab_check": "This sort of pair hasn't been checked against measurements, which we have only for pairs of noble gases. Pairs of noble gases missed our check against 26 curves of 14 pairs, which were fitted to the scattering of fast beams between 1954 and 1974, and mostly come from one review (Leonas, Sov. Phys. Usp. 15, 266 (1973)). At the middles of those curves, from 0.4 to 78 eV, r²SCAN's closest approach is off by a mean 5.4% (the mark was 5%, the signed mean is +3.7% and the worst 13%), CCSD(T)'s by 5.4% and the ZBL formula's by 9.7%. In its changes between pairs, of a mean 0.61 Å, r²SCAN is off by 21% (the mark was a third), with the right sign in 219 of the 222 over 0.1 Å.", "doubts": ["CCSD(T) puts the free Zr atom's configuration that is lowest in r²SCAN 0.7 eV over another. So the two methods' curves end in unlike atoms, and r²SCAN's last few eV are less sure, as are the formulas' errors against them.", "All the methods lack spin–orbit coupling, which is strong in Tl. In rough tests of six pairs with W, Pt, Pb or Bi (smeared r²SCAN without spin, in the double-zeta basis), it raised the repulsion by 8 to 48% at 2 to 5 eV, and moved it by up to 5% near 35 eV, and by at most 0.6% over 200 eV. So the last few eV are probably too low, and the free atom's spin needn't be the real one's.", "Some of these results are doubtful; see the notes after them."], "free_atoms_in_r²SCAN": {"Zr": {"spin": 4, "highest_filled_level_eV": -3.19, "spin_in_other_methods": {"LDA": 2, "ωB97M-V": 2, "Hartree–Fock": 2, "MP2": 2, "CCSD(T)": 2}}, "Tl": {"spin": 1, "highest_filled_level_eV": -2.89}}, "energies_eV": [{"distance_Å": 0.35, "r²SCAN": 10881.9, "LDA": 10854.6, "PBE0": 10875.5, "ωB97M-V": 10881.3, "Hartree–Fock": 10901.2, "MP2": 10891.9, "CCSD(T)": 10894.4, "ZBL": 11730.8, "Kr–C": 10429.6, "Molière": 11995.9}, {"distance_Å": 0.4, "r²SCAN": 7496.9, "LDA": 7474.2, "PBE0": 7491.5, "ωB97M-V": 7496.5, "Hartree–Fock": 7511.8, "ZBL": 8052.2, "Kr–C": 7081.9, "Molière": 8521.7}, {"distance_Å": 0.45, "r²SCAN": 5246.0, "LDA": 5228.1, "PBE0": 5241.3, "ωB97M-V": 5245.7, "Hartree–Fock": 5255.1, "ZBL": 5684.6, "Kr–C": 4940.7, "Molière": 6179.5}, {"distance_Å": 0.5, "r²SCAN": 3744.4, "LDA": 3729.8, "PBE0": 3740.9, "ωB97M-V": 3744.0, "Hartree–Fock": 3751.9, "ZBL": 4105.3, "Kr–C": 3524.7, "Molière": 4549.3}, {"distance_Å": 0.6, "r²SCAN": 2056.1, "LDA": 2045.2, "PBE0": 2053.6, "ωB97M-V": 2055.9, "Hartree–Fock": 2062.5, "ZBL": 2256.8, "Kr–C": 1891.6, "Molière": 2546.4}, {"distance_Å": 0.7, "r²SCAN": 1206.8, "LDA": 1198.0, "PBE0": 1204.9, "ωB97M-V": 1206.8, "Hartree–Fock": 1213.3, "ZBL": 1308.0, "Kr–C": 1070.5, "Molière": 1469.0}, {"distance_Å": 0.8, "r²SCAN": 725.0, "LDA": 717.9, "PBE0": 723.5, "ωB97M-V": 725.0, "Hartree–Fock": 730.5, "ZBL": 788.5, "Kr–C": 629.2, "Molière": 865.6}, {"distance_Å": 0.9, "r²SCAN": 443.8, "LDA": 438.3, "PBE0": 442.6, "ωB97M-V": 443.8, "Hartree–Fock": 448.2, "ZBL": 490.6, "Kr–C": 380.0, "Molière": 518.3}, {"distance_Å": 1.0, "r²SCAN": 279.4, "LDA": 275.0, "PBE0": 278.5, "ωB97M-V": 279.4, "Hartree–Fock": 283.1, "ZBL": 313.4, "Kr–C": 234.1, "Molière": 314.2}, {"distance_Å": 1.1, "r²SCAN": 180.8, "LDA": 177.1, "PBE0": 180.1, "ωB97M-V": 180.9, "Hartree–Fock": 184.1, "MP2": 181.0, "CCSD(T)": 182.1, "ZBL": 204.9, "Kr–C": 146.4, "Molière": 192.4}, {"distance_Å": 1.2, "r²SCAN": 119.7, "LDA": 116.4, "PBE0": 119.1, "ωB97M-V": 119.7, "Hartree–Fock": 122.6, "MP2": 119.9, "CCSD(T)": 120.9, "ZBL": 136.8, "Kr–C": 92.58, "Molière": 118.8}, {"distance_Å": 1.3, "r²SCAN": 80.43, "LDA": 77.64, "PBE0": 80.04, "ωB97M-V": 80.63, "Hartree–Fock": 83.29, "MP2": 80.66, "CCSD(T)": 81.66, "ZBL": 93.08, "Kr–C": 59.07, "Molière": 73.88}, {"distance_Å": 1.4, "r²SCAN": 54.57, "LDA": 52.12, "PBE0": 54.29, "ωB97M-V": 54.94, "Hartree–Fock": 57.43, "MP2": 54.76, "CCSD(T)": 55.74, "ZBL": 64.42, "Kr–C": 37.96, "Molière": 46.22}, {"distance_Å": 1.5, "r²SCAN": 37.23, "LDA": 35.05, "PBE0": 37.06, "ωB97M-V": 37.69, "Hartree–Fock": 40.05, "MP2": 37.4, "CCSD(T)": 38.34, "ZBL": 45.29, "Kr–C": 24.54, "Molière": 29.06}, {"distance_Å": 1.6, "r²SCAN": 25.41, "LDA": 23.33, "PBE0": 25.31, "ωB97M-V": 25.83, "Hartree–Fock": 28.15, "MP2": 25.5, "CCSD(T)": 26.37, "ZBL": 32.29, "Kr–C": 15.94, "Molière": 18.35}, {"distance_Å": 1.8, "r²SCAN": 11.37, "LDA": 9.596, "PBE0": 11.37, "ωB97M-V": 11.83, "Hartree–Fock": 14.07, "MP2": 11.57, "CCSD(T)": 12.09, "ZBL": 17.01, "Kr–C": 6.808, "Molière": 7.402}, {"distance_Å": 2.0, "r²SCAN": 4.602, "LDA": 3.004, "PBE0": 4.631, "ωB97M-V": 4.955, "Hartree–Fock": 6.545, "MP2": 4.943, "CCSD(T)": 5.07, "ZBL": 9.311, "Kr–C": 2.945, "Molière": 3.023}, {"distance_Å": 2.2, "r²SCAN": 1.053, "LDA": 0.086, "PBE0": 1.113, "ωB97M-V": 1.762, "Hartree–Fock": 2.636, "MP2": 1.327, "CCSD(T)": 1.776, "ZBL": 5.248, "Kr–C": 1.287, "Molière": 1.247}, {"distance_Å": 2.4, "r²SCAN": -0.685, "LDA": -1.49, "PBE0": -0.613, "ωB97M-V": 0.073, "Hartree–Fock": 0.727, "MP2": -0.309, "CCSD(T)": 0.034, "ZBL": 3.023, "Kr–C": 0.567, "Molière": 0.519}, {"distance_Å": 2.6, "r²SCAN": -1.403, "LDA": -2.113, "PBE0": -1.321, "ωB97M-V": -0.74, "Hartree–Fock": -0.106, "MP2": -0.892, "CCSD(T)": -0.847, "ZBL": 1.77, "Kr–C": 0.252, "Molière": 0.217}], "closest_approach": {"about": "The turning point of a head-on collision with that energy in the centre-of-mass frame, by interpolating each method's energies.", "values": [{"energy_eV": 1, "distance_Å": {"r²SCAN": 2.204, "LDA": 2.122, "PBE0": 2.21, "ωB97M-V": 2.274, "Hartree–Fock": 2.362, "MP2": 2.229, "CCSD(T)": 2.273, "ZBL": 2.818, "Kr–C": 2.261, "Molière": 2.25}, "formulas'_errors_in_%_of_r²SCAN's_distance": {"ZBL": 27.8, "Kr–C": 2.6, "Molière": 2.1}, "of_the_methods_but_Hartree–Fock": {"spread_in_%_of_r²SCAN's_distance": 6.9, "against_ZBL": "all stop the atoms closer together"}}, {"energy_eV": 3, "distance_Å": {"r²SCAN": 2.074, "LDA": 2.0, "PBE0": 2.076, "ωB97M-V": 2.106, "Hartree–Fock": 2.175, "MP2": 2.09, "CCSD(T)": 2.109, "ZBL": 2.403, "Kr–C": 1.996, "Molière": 2.002}, "formulas'_errors_in_%_of_r²SCAN's_distance": {"ZBL": 15.9, "Kr–C": -3.8, "Molière": -3.5}, "of_the_methods_but_Hartree–Fock": {"spread_in_%_of_r²SCAN's_distance": 5.3, "against_ZBL": "all stop the atoms closer together"}}, {"energy_eV": 10, "distance_Å": {"r²SCAN": 1.831, "LDA": 1.791, "PBE0": 1.831, "ωB97M-V": 1.841, "Hartree–Fock": 1.892, "MP2": 1.836, "CCSD(T)": 1.846, "ZBL": 1.976, "Kr–C": 1.709, "Molière": 1.733}, "formulas'_errors_in_%_of_r²SCAN's_distance": {"ZBL": 7.9, "Kr–C": -6.6, "Molière": -5.3}, "of_the_methods_but_Hartree–Fock": {"spread_in_%_of_r²SCAN's_distance": 3.0, "against_ZBL": "all stop the atoms closer together"}}, {"energy_eV": 30, "distance_Å": {"r²SCAN": 1.557, "LDA": 1.539, "PBE0": 1.556, "ωB97M-V": 1.561, "Hartree–Fock": 1.582, "MP2": 1.558, "CCSD(T)": 1.566, "ZBL": 1.622, "Kr–C": 1.454, "Molière": 1.493}, "formulas'_errors_in_%_of_r²SCAN's_distance": {"ZBL": 4.2, "Kr–C": -6.6, "Molière": -4.1}, "of_the_methods_but_Hartree–Fock": {"spread_in_%_of_r²SCAN's_distance": 1.7, "against_ZBL": "all stop the atoms closer together"}}, {"energy_eV": 100, "distance_Å": {"r²SCAN": 1.245, "LDA": 1.237, "PBE0": 1.244, "ωB97M-V": 1.245, "Hartree–Fock": 1.252, "MP2": 1.245, "CCSD(T)": 1.248, "ZBL": 1.281, "Kr–C": 1.183, "Molière": 1.236}, "formulas'_errors_in_%_of_r²SCAN's_distance": {"ZBL": 2.9, "Kr–C": -5.0, "Molière": -0.7}, "of_the_methods_but_Hartree–Fock": {"spread_in_%_of_r²SCAN's_distance": 0.9, "against_ZBL": "all stop the atoms closer together"}}, {"energy_eV": 300, "distance_Å": {"r²SCAN": 0.984, "LDA": 0.981, "PBE0": 0.983, "ωB97M-V": 0.984, "Hartree–Fock": 0.987, "ZBL": 1.01, "Kr–C": 0.948, "Molière": 1.009}, "formulas'_errors_in_%_of_r²SCAN's_distance": {"ZBL": 2.6, "Kr–C": -3.6, "Molière": 2.6}, "of_the_methods_but_Hartree–Fock": {"spread_in_%_of_r²SCAN's_distance": 0.3, "against_ZBL": "all stop the atoms closer together"}}, {"energy_eV": 1000, "distance_Å": {"r²SCAN": 0.736, "LDA": 0.735, "PBE0": 0.736, "ωB97M-V": 0.736, "Hartree–Fock": 0.738, "ZBL": 0.752, "Kr–C": 0.712, "Molière": 0.772}, "formulas'_errors_in_%_of_r²SCAN's_distance": {"ZBL": 2.1, "Kr–C": -3.3, "Molière": 4.9}, "of_the_methods_but_Hartree–Fock": {"spread_in_%_of_r²SCAN's_distance": 0.2, "against_ZBL": "all stop the atoms closer together"}}, {"energy_eV": 3000, "distance_Å": {"r²SCAN": 0.535, "LDA": 0.535, "PBE0": 0.535, "ωB97M-V": 0.535, "Hartree–Fock": 0.536, "ZBL": 0.551, "Kr–C": 0.525, "Molière": 0.571}, "formulas'_errors_in_%_of_r²SCAN's_distance": {"ZBL": 3.0, "Kr–C": -1.9, "Molière": 6.7}, "of_the_methods_but_Hartree–Fock": {"spread_in_%_of_r²SCAN's_distance": 0.1, "against_ZBL": "all stop the atoms closer together"}}]}, "momentum_transfer_cross_section": {"about": "The classical scattering integral of 1 − cos θ over the impact area, at that energy in the centre-of-mass frame, by our own quadrature. A calculated curve counts only where it's positive, so the pair's attraction is left out. The nuclear stopping is the energy that the moving atom loses to one at rest, integrated over the impact area, and so is that area times half its loss in a head-on collision. It's for the elements' mean masses, and leaves out electronic stopping.", "values": [{"energy_eV": 100, "area_Å²": {"r²SCAN": 5.62, "LDA": 5.55, "PBE0": 5.61, "ωB97M-V": 5.63, "Hartree–Fock": 5.71, "MP2": 5.63, "CCSD(T)": 5.66, "ZBL": 5.92, "Kr–C": 4.97, "Molière": 5.36}, "formulas'_errors_in_%_of_r²SCAN's_area": {"ZBL": 5.3, "Kr–C": -11.6, "Molière": -4.6}, "nuclear_stopping": {"Zr on Tl": {"energy_in_the_laboratory_eV": 145, "eV_Å²": {"r²SCAN": 347.0, "ZBL": 366.0}}, "Tl on Zr": {"energy_in_the_laboratory_eV": 324, "eV_Å²": {"r²SCAN": 778.0, "ZBL": 819.0}}}}, {"energy_eV": 300, "area_Å²": {"r²SCAN": 3.57, "LDA": 3.55, "PBE0": 3.56, "ωB97M-V": 3.57, "Hartree–Fock": 3.59, "ZBL": 3.75, "Kr–C": 3.28, "Molière": 3.66}, "formulas'_errors_in_%_of_r²SCAN's_area": {"ZBL": 5.0, "Kr–C": -8.2, "Molière": 2.5}, "nuclear_stopping": {"Zr on Tl": {"energy_in_the_laboratory_eV": 434, "eV_Å²": {"r²SCAN": 661.0, "ZBL": 694.0}}, "Tl on Zr": {"energy_in_the_laboratory_eV": 972, "eV_Å²": {"r²SCAN": 1480.0, "ZBL": 1550.0}}}}, {"energy_eV": 1000, "area_Å²": {"r²SCAN": 2.05, "LDA": 2.04, "PBE0": 2.05, "ωB97M-V": 2.05, "Hartree–Fock": 2.06, "ZBL": 2.14, "Kr–C": 1.92, "Molière": 2.23}, "formulas'_errors_in_%_of_r²SCAN's_area": {"ZBL": 4.4, "Kr–C": -6.6, "Molière": 8.5}, "nuclear_stopping": {"Zr on Tl": {"energy_in_the_laboratory_eV": 1446, "eV_Å²": {"r²SCAN": 1270.0, "ZBL": 1320.0}}, "Tl on Zr": {"energy_in_the_laboratory_eV": 3240, "eV_Å²": {"r²SCAN": 2840.0, "ZBL": 2960.0}}}}, {"energy_eV": 3000, "area_Å²": {"r²SCAN": 1.13, "LDA": 1.13, "PBE0": 1.13, "ωB97M-V": 1.13, "Hartree–Fock": 1.14, "ZBL": 1.19, "Kr–C": 1.08, "Molière": 1.28}, "formulas'_errors_in_%_of_r²SCAN's_area": {"ZBL": 5.1, "Kr–C": -4.9, "Molière": 12.8}, "nuclear_stopping": {"Zr on Tl": {"energy_in_the_laboratory_eV": 4339, "eV_Å²": {"r²SCAN": 2100.0, "ZBL": 2210.0}}, "Tl on Zr": {"energy_in_the_laboratory_eV": 9721, "eV_Å²": {"r²SCAN": 4700.0, "ZBL": 4940.0}}}}]}, "electronic_states": {"about": "In r²SCAN. The screening is the energy as a share of the bare nuclei's repulsion. The spin is the excess of electrons with one spin over those with the other, or 2S. Where S² is well over S(S + 1), the determinant mixes several spin states, and its spin needn't be the true ground state's. Other methods' spins are given where their lowest configuration's differs. A dipole is positive if the second atom's end is. The next configuration's energy is over the lowest's, and is given only where one that was run lies within 1 eV. It has to differ in its numbers of σ, π, δ or φ electrons, or of doubly filled orbitals.", "values": [{"distance_Å": 0.35, "screening": 0.0816, "electrons": "41 σ, 48 π, 24 δ, 8 φ", "spin": 1, "S²": 0.75, "highest_filled_level_eV": -3.25, "dipole_D": -3.7, "starts_tried": 17}, {"distance_Å": 0.4, "screening": 0.0643, "electrons": "42 σ, 49 π, 23 δ, 7 φ", "spin": 3, "S²": 3.89, "highest_filled_level_eV": -2.52, "dipole_D": -4.17, "spin_in_other_methods": {"LDA": 1, "Hartree–Fock": 5}, "next_configuration_eV": 0.39, "starts_tried": 31}, {"distance_Å": 0.45, "screening": 0.0506, "electrons": "43 σ, 50 π, 22 δ, 6 φ", "spin": 7, "S²": 15.75, "highest_filled_level_eV": -3.18, "dipole_D": -1.07, "next_configuration_eV": 0.84, "starts_tried": 25}, {"distance_Å": 0.5, "screening": 0.0401, "electrons": "43 σ, 50 π, 24 δ, 4 φ", "spin": 3, "S²": 3.76, "highest_filled_level_eV": -3.12, "dipole_D": -2.23, "next_configuration_eV": 0.28, "starts_tried": 29}, {"distance_Å": 0.6, "screening": 0.0264, "electrons": "44 σ, 51 π, 22 δ, 4 φ", "spin": 3, "S²": 3.77, "highest_filled_level_eV": -3.83, "dipole_D": -5.79, "next_configuration_eV": 0.1, "starts_tried": 27}, {"distance_Å": 0.7, "screening": 0.0181, "electrons": "44 σ, 51 π, 22 δ, 4 φ", "spin": 3, "S²": 3.76, "highest_filled_level_eV": -3.77, "dipole_D": -5.42, "next_configuration_eV": 0.45, "starts_tried": 22}, {"distance_Å": 0.8, "screening": 0.0124, "electrons": "44 σ, 51 π, 22 δ, 4 φ", "spin": 3, "S²": 3.76, "highest_filled_level_eV": -3.69, "dipole_D": -4.66, "spin_in_other_methods": {"ωB97M-V": 1, "Hartree–Fock": 5}, "next_configuration_eV": 0.08, "starts_tried": 20}, {"distance_Å": 0.9, "screening": 0.00856, "electrons": "44 σ, 51 π, 22 δ, 4 φ", "spin": 3, "S²": 3.76, "highest_filled_level_eV": -3.64, "dipole_D": -4.61, "spin_in_other_methods": {"Hartree–Fock": 5}, "next_configuration_eV": 0.15, "starts_tried": 21}, {"distance_Å": 1.0, "screening": 0.00599, "electrons": "44 σ, 51 π, 22 δ, 4 φ", "spin": 3, "S²": 3.76, "highest_filled_level_eV": -3.6, "dipole_D": -5.0, "spin_in_other_methods": {"Hartree–Fock": 5}, "next_configuration_eV": 0.41, "starts_tried": 20}, {"distance_Å": 1.1, "screening": 0.00426, "electrons": "44 σ, 51 π, 22 δ, 4 φ", "spin": 3, "S²": 3.76, "highest_filled_level_eV": -3.54, "dipole_D": -5.49, "spin_in_other_methods": {"Hartree–Fock": 5}, "next_configuration_eV": 0.31, "starts_tried": 20}, {"distance_Å": 1.2, "screening": 0.00308, "electrons": "44 σ, 51 π, 22 δ, 4 φ", "spin": 3, "S²": 3.76, "highest_filled_level_eV": -3.48, "dipole_D": -5.88, "spin_in_other_methods": {"Hartree–Fock": 5}, "next_configuration_eV": 0.09, "starts_tried": 19}, {"distance_Å": 1.3, "screening": 0.00224, "electrons": "45 σ, 50 π, 22 δ, 4 φ", "spin": 5, "S²": 8.76, "highest_filled_level_eV": -3.91, "dipole_D": -0.47, "spin_in_other_methods": {"LDA": 3, "ωB97M-V": 3}, "next_configuration_eV": 0.12, "starts_tried": 19}, {"distance_Å": 1.4, "screening": 0.00164, "electrons": "45 σ, 50 π, 22 δ, 4 φ", "spin": 5, "S²": 8.76, "highest_filled_level_eV": -4.0, "dipole_D": -0.89, "spin_in_other_methods": {"ωB97M-V": 3}, "next_configuration_eV": 0.22, "starts_tried": 19}, {"distance_Å": 1.5, "screening": 0.0012, "electrons": "45 σ, 50 π, 22 δ, 4 φ", "spin": 5, "S²": 8.76, "highest_filled_level_eV": -4.01, "dipole_D": -1.12, "spin_in_other_methods": {"LDA": 3, "ωB97M-V": 3}, "next_configuration_eV": 0.15, "starts_tried": 20}, {"distance_Å": 1.6, "screening": 0.000871, "electrons": "45 σ, 51 π, 21 δ, 4 φ", "spin": 3, "S²": 3.77, "highest_filled_level_eV": -3.88, "dipole_D": -3.14, "spin_in_other_methods": {"Hartree–Fock": 5}, "next_configuration_eV": 0.03, "starts_tried": 20}, {"distance_Å": 1.8, "screening": 0.000439, "electrons": "45 σ, 51 π, 21 δ, 4 φ", "spin": 3, "S²": 3.78, "highest_filled_level_eV": -3.72, "dipole_D": -2.38, "spin_in_other_methods": {"LDA": 1, "ωB97M-V": 1, "Hartree–Fock": 5, "CCSD(T)": 1}, "next_configuration_eV": 0.32, "starts_tried": 19}, {"distance_Å": 2.0, "screening": 0.000197, "electrons": "45 σ, 51 π, 21 δ, 4 φ", "spin": 3, "S²": 3.81, "highest_filled_level_eV": -3.57, "dipole_D": -1.77, "spin_in_other_methods": {"LDA": 1, "ωB97M-V": 1, "Hartree–Fock": 5, "MP2": 5, "CCSD(T)": 1}, "next_configuration_eV": 0.13, "starts_tried": 21}, {"distance_Å": 2.2, "screening": 4.97e-05, "electrons": "46 σ, 50 π, 21 δ, 4 φ", "spin": 5, "S²": 8.76, "highest_filled_level_eV": -3.65, "dipole_D": -1.9, "spin_in_other_methods": {"LDA": 1, "ωB97M-V": 1, "CCSD(T)": 1}, "next_configuration_eV": 0.33, "starts_tried": 25}, {"distance_Å": 2.4, "screening": -3.52e-05, "electrons": "46 σ, 50 π, 21 δ, 4 φ", "spin": 5, "S²": 8.76, "highest_filled_level_eV": -3.68, "dipole_D": -2.21, "next_configuration_eV": 0.41, "starts_tried": 18}, {"distance_Å": 2.6, "screening": -7.82e-05, "electrons": "46 σ, 50 π, 21 δ, 4 φ", "spin": 5, "S²": 8.76, "highest_filled_level_eV": -3.63, "dipole_D": -2.34, "spin_in_other_methods": {"ωB97M-V": 3, "CCSD(T)": 3}, "next_configuration_eV": 0.33, "starts_tried": 19}]}, "convergence_with_the_basis": [{"distance_Å": 0.5, "r²SCAN_eV": {"double_zeta": 3770.6, "triple_zeta": 3744.4, "quadruple_zeta": 3737.9}, "triple_over_quadruple_in_%": 0.2}, {"distance_Å": 1.0, "r²SCAN_eV": {"double_zeta": 282.5, "triple_zeta": 279.4, "quadruple_zeta": 278.0}, "triple_over_quadruple_in_%": 0.5}, {"distance_Å": 1.6, "r²SCAN_eV": {"double_zeta": 25.76, "triple_zeta": 25.41, "quadruple_zeta": 25.23}, "triple_over_quadruple_in_%": 0.7}, {"distance_Å": 2.0, "r²SCAN_eV": {"double_zeta": 4.643, "triple_zeta": 4.602, "quadruple_zeta": 4.559}, "triple_over_quadruple_in_%": 0.9}], "against_VASP": {"about": "How close VASP's PAW files can come. These are other runs than those above: r²SCAN without spin and with Fermi smearing of 0.3 eV, for the pair and its atoms, so that both codes treat spin and occupations alike. The values are free energies. VASP had its PBE-made files, a cubic box of 11 Å and the stated cutoff. Its error is against PySCF with all electrons, and includes those of its frozen cores, its overlapping spheres, its cutoff and its box, and that of PySCF's basis. The box's reached 3.5% in tests with Cs, at 3 eV. VASP's error is given as a percentage only where the all-electron repulsion is over 3 eV. A null is a run that didn't converge or finish, as VASP's may not where its spheres overlap far.", "values": [{"distance_Å": 1.1, "all_electrons_eV": 180.4, "VASP_eV": {"Zr_sv and Tl at 400 eV": 73.55, "Zr_sv and Tl_d at 400 eV": 124.6, "Zr_sv_GW and Tl_sv_GW at 900 eV": 193.1}, "error_in_%": {"Zr_sv and Tl at 400 eV": -59.2, "Zr_sv and Tl_d at 400 eV": -30.9, "Zr_sv_GW and Tl_sv_GW at 900 eV": 7.0}}, {"distance_Å": 1.2, "all_electrons_eV": 119.3, "VASP_eV": {"Zr_sv and Tl at 400 eV": 57.44, "Zr_sv and Tl_d at 400 eV": 92.25, "Zr_sv_GW and Tl_sv_GW at 900 eV": 126.0}, "error_in_%": {"Zr_sv and Tl at 400 eV": -51.9, "Zr_sv and Tl_d at 400 eV": -22.7, "Zr_sv_GW and Tl_sv_GW at 900 eV": 5.6}}, {"distance_Å": 1.3, "all_electrons_eV": 80.19, "VASP_eV": {"Zr_sv and Tl at 400 eV": 47.35, "Zr_sv and Tl_d at 400 eV": 69.66, "Zr_sv_GW and Tl_sv_GW at 900 eV": 83.36}, "error_in_%": {"Zr_sv and Tl at 400 eV": -41.0, "Zr_sv and Tl_d at 400 eV": -13.1, "Zr_sv_GW and Tl_sv_GW at 900 eV": 4.0}}, {"distance_Å": 1.4, "all_electrons_eV": 54.39, "VASP_eV": {"Zr_sv and Tl at 400 eV": 41.1, "Zr_sv and Tl_d at 400 eV": 50.77, "Zr_sv_GW and Tl_sv_GW at 900 eV": 55.75}, "error_in_%": {"Zr_sv and Tl at 400 eV": -24.4, "Zr_sv and Tl_d at 400 eV": -6.7, "Zr_sv_GW and Tl_sv_GW at 900 eV": 2.5}}, {"distance_Å": 1.5, "all_electrons_eV": 36.98, "VASP_eV": {"Zr_sv and Tl at 400 eV": 35.87, "Zr_sv and Tl_d at 400 eV": 35.87, "Zr_sv_GW and Tl_sv_GW at 900 eV": 37.47}, "error_in_%": {"Zr_sv and Tl at 400 eV": -3.0, "Zr_sv and Tl_d at 400 eV": -3.0, "Zr_sv_GW and Tl_sv_GW at 900 eV": 1.3}}, {"distance_Å": 1.6, "all_electrons_eV": 25.02, "VASP_eV": {"Zr_sv and Tl at 400 eV": 29.61, "Zr_sv and Tl_d at 400 eV": 24.83, "Zr_sv_GW and Tl_sv_GW at 900 eV": 25.16}, "error_in_%": {"Zr_sv and Tl at 400 eV": 18.3, "Zr_sv and Tl_d at 400 eV": -0.8, "Zr_sv_GW and Tl_sv_GW at 900 eV": 0.5}}, {"distance_Å": 1.8, "all_electrons_eV": 10.93, "VASP_eV": {"Zr_sv and Tl at 400 eV": 15.78, "Zr_sv and Tl_d at 400 eV": 11.12, "Zr_sv_GW and Tl_sv_GW at 900 eV": 10.95}, "error_in_%": {"Zr_sv and Tl at 400 eV": 44.4, "Zr_sv and Tl_d at 400 eV": 1.8, "Zr_sv_GW and Tl_sv_GW at 900 eV": 0.2}}, {"distance_Å": 2.0, "all_electrons_eV": 4.096, "VASP_eV": {"Zr_sv and Tl at 400 eV": 6.329, "Zr_sv and Tl_d at 400 eV": 4.226, "Zr_sv_GW and Tl_sv_GW at 900 eV": 4.115}, "error_in_%": {"Zr_sv and Tl at 400 eV": 54.5, "Zr_sv and Tl_d at 400 eV": 3.2, "Zr_sv_GW and Tl_sv_GW at 900 eV": 0.5}}, {"distance_Å": 2.2, "all_electrons_eV": 0.859, "VASP_eV": {"Zr_sv and Tl at 400 eV": 1.621, "Zr_sv and Tl_d at 400 eV": 0.923, "Zr_sv_GW and Tl_sv_GW at 900 eV": 0.882}}, {"distance_Å": 2.4, "all_electrons_eV": -0.625, "VASP_eV": {"Zr_sv and Tl at 400 eV": -0.393, "Zr_sv and Tl_d at 400 eV": -0.585, "Zr_sv_GW and Tl_sv_GW at 900 eV": -0.597}}]}, "notes_on_the_results": {"doubts": ["At 2.2, 2.6 Å a coupled-cluster amplitude is over 0.25, so one determinant describes the pair poorly, and MP2 and CCSD(T) are less sure there."]}, "run_times": ["a free atom's levels in PySCF, in r²SCAN and then Hartree–Fock, to choose its frozen core, 2 runs (1 atoms): 7 to 9 s each on 16 vCPUs (AMD EPYC).", "all-electron runs of a free atom in PySCF: a search of its configurations in r²SCAN, and then LDA, PBE0, ωB97M-V, Hartree–Fock, MP2 and CCSD(T), 2 runs (1 atoms): 54 to 117 s each on 16 vCPUs (AMD EPYC).", "all-electron runs of the pair at each distance in PySCF: a search of its configurations in r²SCAN, and then LDA, PBE0, ωB97M-V, Hartree–Fock, MP2 and CCSD(T) (2 atoms): 16,700 s on 32 vCPUs (AMD EPYC).", "a search of the pair's configurations, in all-electron Hartree–Fock in PySCF (2 atoms): 13,813 s on 32 vCPUs (Intel Xeon).", "all-electron runs of a free atom in PySCF, from each high-spin filling of its s and d orbitals: r²SCAN, LDA, PBE0, ωB97M-V, Hartree–Fock, MP2 and CCSD(T) (1 atoms): 197 s on 16 vCPUs (Intel Xeon).", "all-electron r²SCAN single points without spin in PySCF, of the pair and its atoms (2 atoms): 373 s on 16 vCPUs (AMD EPYC)."]}